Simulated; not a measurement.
{"formula": "BaCa2V2O8", "space_group": "R-3", "property": "lattice thermal conductivity", "of": {"temperature_K": 300}, "method": {"name": "the phonons' Boltzmann equation with three-phonon, four-phonon and isotope scattering, and wave-like tunnelling between branches, on forces from r²SCAN", "program": "The DFT code, phono3py 4.13 and FourPhonon 1.3, with our own scripts for the force constants", "known_error": "In our test of r²SCAN near 300 K on 44 crystals that are bonded in three dimensions, it lay typically 13% above single crystals' measured values and 50% above polycrystals', and one in ten was off by a factor of 2."}, "notes": ["The crystal is taken as perfectly ordered, and any mixing of its elements on one kind of site, as in a solid solution, would usually lower the conductivity, and greatly if their masses differ widely.", "The conductivity is a mean over directions, for the perfect lattice as it is at 0 K, whether or not that survives to this temperature.", "The force constants were fitted to the forces in 108 randomly displaced supercells, with Born charges found by perturbation theory with r²SCAN.", "The strongest bonds set the cubic forces' share, which says little of a loosely held atom.", "The carriers' medians are weighted by the heat that each mode carries, and that of the free path needn't be the product of the other two. These medians follow whichever modes still carry the heat, so more scattering can raise them.", "Branches are counted from the lowest at each wavevector.", "The phonons' mesh has 729 wavevectors, and a listed mode's share of the heat is that of all its equivalent wavevectors together. The modes nearest Γ also stand for the longer waves that the mesh misses, so their shares, and those of the lowest frequencies, depend on the mesh.", "Tunnelling between branches is in the conductivity, and is left out of the shares of the heat and of the medians.", "An element's sites are numbered in the order in which the structure lists them.", "Wavevectors q are in the reciprocal axes of the conventional cell.", "The remaining notes are on the crystal's structure and ground state.", "In our tests on thirteen oxides of pentavalent V, the gap in r²SCAN was from 13% narrower than the measured one to 30% wider, and more often wider."], "values": {"conductivity_W_per_m_K": 2.1, "conductivity_by_axis_W_per_m_K": {"a": 2.0, "b": 2.0, "c": 2.4}, "isotopically_pure_conductivity_W_per_m_K": 2.2, "conductivity_in_100_nm_grains_W_per_m_K": 1.8, "conductivity_by_axis_within_one_100_nm_grain_W_per_m_K": {"a": 1.7, "b": 1.7, "c": 2.1}, "frequency_below_which_heat_is_carried_in_100_nm_grains_cm-1": {"50%": 94, "90%": 406}, "percent_of_heat_by_the_lowest_three_branches_in_100_nm_grains": 49, "lattice_thermal_diffusivity_mm2_per_s": 0.93, "isochoric_heat_capacity_MJ_per_m3_K": 2.32, "heat_carriers": {"median_free_path_nm": 6.1, "median_speed_km_per_s": 2.5, "median_lifetime_ps": 3.0, "percent_of_heat_capacity_that_carries_half_the_heat": 1.2}, "frequency_below_which_heat_is_carried_cm-1": {"50%": 61, "90%": 382}, "percent_of_heat_by_frequency_cm-1": {"0 to 100": 61, "100 to 200": 18, "200 to 300": 7, "300 to 400": 5, "400 to 500": 2, "500 to 600": 0, "600 to 700": 0, "700 to 800": 1, "800 to 900": 4, "over 900": 1}, "percent_of_heat_by_branch": {"1": 20, "2": 19, "3": 18, "4": 4, "5": 5, "6": 3, "7 to 39": 31}, "modes_that_carry_the_most_heat": [{"branch": 3, "at": "q = (1/9, 0, 0)", "equivalent_wavevectors": 6, "frequency_cm-1": 43, "speed_km_per_s": 5.5, "lifetime_ps": 9.8, "percent_of_heat": 6.3}, {"branch": 1, "at": "q = (1/9, 0, 0)", "equivalent_wavevectors": 6, "frequency_cm-1": 21, "speed_km_per_s": 2.9, "lifetime_ps": 30, "percent_of_heat": 5.7}, {"branch": 2, "at": "q = (1/9, 0, 0)", "equivalent_wavevectors": 6, "frequency_cm-1": 28, "speed_km_per_s": 3.8, "lifetime_ps": 15, "percent_of_heat": 4.7}, {"branch": 2, "at": "q = (1/9, 0, 1/3)", "equivalent_wavevectors": 6, "frequency_cm-1": 33, "speed_km_per_s": 3.5, "lifetime_ps": 15, "percent_of_heat": 3.2}, {"branch": 3, "at": "q = (0, 1/9, 1/3)", "equivalent_wavevectors": 6, "frequency_cm-1": 58, "speed_km_per_s": 5.5, "lifetime_ps": 4.7, "percent_of_heat": 2.5}, {"branch": 1, "at": "q = (1/9, 0, 1/3)", "equivalent_wavevectors": 6, "frequency_cm-1": 31, "speed_km_per_s": 3.4, "lifetime_ps": 12, "percent_of_heat": 2.4}, {"branch": 1, "at": "q = (0, 0, 1/3)", "equivalent_wavevectors": 2, "frequency_cm-1": 20, "speed_km_per_s": 3.5, "lifetime_ps": 30, "percent_of_heat": 1.9}, {"branch": 2, "at": "q = (0, 0, 1/3)", "equivalent_wavevectors": 2, "frequency_cm-1": 20, "speed_km_per_s": 3.5, "lifetime_ps": 30, "percent_of_heat": 1.9}], "heat_capacity_weighted_anharmonic_linewidth_percent_of_frequency": 3.0, "cubic_forces_at_classical_thermal_displacements_percent_of_harmonic": 15, "four_phonon_percent_of_heat_carrying_phonons_scattering": 13, "tunnelling_percent_of_conductivity": 18}, "structure": {"cell": {"a": 5.562, "c": 19.838}, "sites": [["Ba", "3a", 0, 0, 0], ["Ca", "6c", 0, 0, 0.199], ["V", "6c", 0, 0, 0.4115], ["O", "6c", 0, 0, 0.3264], ["O", "18f", 0.0096, 0.4191, 0.2269]], "relaxed_in": "r²SCAN", "starting_structure": "a calculated one from the Open Quantum Materials Database"}, "ground_state": {"method": "r²SCAN", "program": "dft", "energy_above_hull_meV_per_atom": 0, "magnetic_order": "none"}, "notes_on_the_results": {"notes": ["The conductivity would be 13% higher without four-phonon scattering, and unchanged in the relaxation-time approximation.", "Our own correction for the longest sound waves, which phono3py's mesh samples poorly, gives 11% of the conductivity.", "The grains' walls are taken to scatter every phonon. The conductivity in grains includes 0.39 W/(m K) of tunnelling, which was calculated again with the walls' scattering added to the modes' widths. The values by axis within one grain include tunnelling.", "Tunnelling isn't calculated again for the mean values without four-phonon scattering and with one isotope of each element, but is held at 0.39 W/(m K).", "By the fitted force constants, the lowest optical mode at Γ is 87 cm⁻¹, moving the atoms mostly perpendicular to c, with 62% of its kinetic energy on Ba and 25% on O (19% on O1); and the lowest mode of the waves that double the cell, at q = (0, 1/2, 1), is 52 cm⁻¹, moving the atoms mostly perpendicular to c, with 63% of its kinetic energy on Ba, 17% on O (14% on O2) and 12% on Ca. A mode can be low because its atoms are heavy, so these shares needn't show which atom is held most loosely.", "A separate calculation of its harmonic spectrum, by frozen waves, found no imaginary mode at its own wavevectors."]}, "run_times": {"this_property": ["Drawing of randomly displaced supercells: 2 s on 4 vCPUs (AMD EPYC).", "r²SCAN single point, 58 runs: from 11 s (39 atoms, 6 k-points) to 24 s (39 atoms, 12 k-points) on 4 vCPUs (AMD EPYC), summing to 17 min.", "r²SCAN single point, 54 runs: from 5 s (52 atoms, 2×2×2 k-mesh) to 17 s (65 atoms, 2×2×2 k-mesh) on 16 vCPUs (AMD EPYC), summing to 9.2 min.", "r²SCAN DFPT permittivity and Born charges with their ground state (13 atoms, 4×4×4 k-mesh, further k-points of its own for the field's response): 10 s on 16 vCPUs (AMD EPYC).", "phono3py and FourPhonon, phonon Boltzmann transport with three-phonon scattering and randomly sampled four-phonon processes, after a fit of force constants to given forces (13 atoms, 729 three-phonon q-points): 6.8 min on 16 vCPUs (AMD EPYC).", "Together these used 5.4 vCPU-hours."]}}